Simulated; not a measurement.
{"formula": "GdFe3(BO3)4", "space_group": "R32", "property": "the elastic constants, and the bulk, shear and Young's moduli, in a hybrid", "method": {"name": "small strains in a hybrid, starting from the crystal as relaxed in B3LYP", "program": "dft", "run_in": "B3LYP", "as_run": ["The DFT code strained the relaxed crystal in B3LYP. Its stresses aren't corrected for its coarse k-mesh, since we make no such correction for a magnetic insulator."], "by_quantity": ["bulk modulus: B3LYP, Hill's mean"], "in_general": "The crystal is strained slightly along each independent direction, in the hybrid that relaxed it and its own magnetic order. Each cell's atoms are relaxed on a coarse k-mesh, and r²SCAN's change of stress on a fine one corrects for that, except in a magnetic or correlated insulator, or where a strain nearly closes r²SCAN's gap. The moduli are Hill's means at 0 K. The DFT code relaxes the crystal and each strained cell's atoms, and gives the stresses. Our own scripts combine them and fit the constants."}, "notes": ["The DFT code strained the relaxed crystal in B3LYP. Its stresses aren't corrected for its coarse k-mesh, since we make no such correction for a magnetic insulator."], "values": {"bulk_modulus_in_GPa": 172, "shear_modulus_in_GPa": 61, "Young's_modulus_in_GPa": 164}, "structure": {"cell": {"a": 9.608, "c": 7.696}, "sites": [["Gd", "3a", 0, 0, 0], ["Fe", "9d", 0.5484, 0, 0], ["B", "3b", 0, 0, 0.5], ["B", "9e", 0.4491, 0, 0.5], ["O", "9e", 0.5922, 0, 0.5], ["O", "9e", 0.8565, 0, 0.5], ["O", "18f", 0.0232, 0.2114, 0.1829]], "relaxed_in": "B3LYP", "starting_structure": "a measured one from the Crystallography Open Database"}, "notes_on_the_results": {"notes": ["Elastic constants in GPa (atoms relaxed under strains of about 1%, x along a and y in the plane of a and b): C₁₁ = 325, C₁₂ = 176, C₁₃ = 101, C₃₃ = 209, C₄₄ = 49.7, C₁₄ = 22.1.", "A polycrystal, by Hill's mean: bulk modulus 172 GPa, shear modulus 61.0 GPa, Young's modulus 164 GPa, Poisson's ratio 0.34."]}, "run_times": {"this_calculation": ["B3LYP relaxation in a fixed cell for the elastic constants, 5 runs (40 atoms, 3×3×3 k-mesh, spin-polarised): from 96 s (5 steps) to 2.7 min (4 steps) on 32 vCPUs, summing to 11 min."]}}